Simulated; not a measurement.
{"fragment": "CH2CNC", "formula": "C3H2N", "covered_by": "CN*, 4 in the cell, or 3.9 a nm²", "face": "Ru(0001)", "about": "Part of a network of reactions for the thermal atomic layer deposition of Ru on itself. The slab was cut from the crystal at rev-vdW-DF2's lattice (a = 2.711, c = 4.276 Å), and is 6.4 Å thick, with its lowest 50% of atoms held. In rev-vdW-DF2's tests of this slab with Cl, CO and an adatom, a finer k-mesh than the energies' moved an energy of adsorption by up to 0.01 eV (0.5%), a wider cell (where the site was the same) by 0.01 eV (0.6%), and more held layers by 0.07 eV (3.3%), where the percentages are of those energies' mean size.", "method": "Plane-wave PAW DFT in our DFT code. rev-vdW-DF2 made the structures and vibrations, from starts that learned potentials proposed, and r²SCAN+rVV10, optB88-vdW and RPBE are single points on those structures. optB88-vdW is close kin to rev-vdW-DF2, so their agreement shows little. RPBE has no dispersion, so it binds large fragments too weakly, to the slab and to each other. A star marks what is adsorbed. Energies are electronic, with no zero-point energy unless they say so. PET-MAD ran with D3 dispersion. The slab is Ru64, with its lowest 32 atoms held, in a cell of 1.02 nm² by 22.5 Å, with a dipole correction. Its k-mesh is 2×2 shifted for structures and 3×3 shifted for energies, which are extrapolated from a Gaussian smearing of 0.2 eV. Each energy had a search for lower electronic states. rev-vdW-DF2's also tested for a magnet, and the other methods have spin only where it found one. In a bond or a structure the slab's atoms are marked (s) and the layer's (l), and z is from the slab's highest atom under the layer alone. Atoms count as bonded within 1.22 times the sum of their covalent radii plus 0.1 Å, and hollows of different stacking aren't told apart. Wavenumbers are with the slab held still, so by the reduced mass the stretch of a bond to one of its atoms is too low, by up to about half where that atom is much the lighter. The layer is held still too, so the stretch of a heavy atom's bond to one of its light atoms can be several times too low. The layer's copies are spectators, and whatever the equation names is added to them. Every structure has that same count, which stay whole on the slab but are arranged anew, and its energy is taken against the layer alone, as its own search arranged it, which needn't be the lowest way. What is added can squeeze the spectators into the rest of a small cell, which can cost more than on a wide face at this coverage. Only a metal atom that is added, bare or in a complex, may bond to spectators, and not if one of its ligands is their like. Any other bond to one counts as another species, and so as another step. Whether such a layer would form, or last at a process's temperature, isn't tested here.", "the_layer_alone_in_rev-vdW-DF2": {"copies_by_their_bonds": {"C to 3 Ru; N to 2 Ru": 4}}, "known_errors": ["Against 9 binding energies of H, O and small molecules on Ru, Rh and Ir, derived from measurements, the mean absolute error was 0.33 eV (29% of the mean size) in rev-vdW-DF2, 0.49 (43%) in r²SCAN+rVV10, 0.33 (29%) in optB88-vdW and 0.29 (25%) in RPBE. In rev-vdW-DF2, all of them were too strong. RPBE's error is mostly that of NH₃ and two alkanes, which it binds too weakly or not at all. In rev-vdW-DF2, 7 differences between them of over 0.2 eV (0.61 on average) were 25% off, and 100% had the right sign. So rev-vdW-DF2 missed our pass mark (0.2 eV and 25%, with differences under 50% off and 85% right in sign). Trends between faces are barely tested. No measured case had a halogen, a precursor or a large ligand, or was on Mo or a compound.", "That check is of clean faces. Among spectators only two values were checked, water's binding among O on Ru and CO's barrier to burning among O on Rh (with 0.44 of a layer, against the measured 0.5), and the mean absolute error was 0.18 eV (20% of the mean size) in rev-vdW-DF2, 0.33 (37%) in r²SCAN+rVV10, 0.18 (21%) in optB88-vdW and 0.27 (30%) in RPBE. These are too few for a pass.", "A lower arrangement may exist. A fragment that is no step's reactant has seldom had such a start.", "Of 161 random states and tops on covered faces, a search twice as long from another seed found one lower by over 0.1 eV for 29 (18%), by 1.12 eV at most, and only a higher one for 25. It found one for 1 of the 2 that had none.", "In 14 random cases with no spin in the narrower cells, VASP's r²SCAN+rVV10 gave the saddles' heights over their two ends within 0.008 eV of this program's on average (1.0% of their mean size), and 0.04 eV at worst."], "search": "The learned potential PET-MAD relaxed 56 starts, and then 64 changes to the lowest. Some were set aside, as it broke up (1 start); it bonded to a spectator (1 start). Another learned potential relaxed the lowest again. DFT relaxed 5 of the proposed structures.", "reaction": "3 CH4(g) + NH3(g) → CH2CNC* + 6.5 H2(g)", "its_energy_eV": {"covered": {"rev-vdW-DF2": 4.3, "r²SCAN+rVV10": 4.79, "optB88-vdW": 4.33, "RPBE": 5.87, "range": "1.57 eV, 33% of their mean size (0.49 eV without RPBE)", "signs": "agree"}, "clean": {"rev-vdW-DF2": 3.73, "r²SCAN+rVV10": 4.14, "optB88-vdW": 3.83, "RPBE": 5.18}}, "rise_from_the_clean_face_eV": {"rev-vdW-DF2": 0.57, "r²SCAN+rVV10": 0.65, "optB88-vdW": 0.5, "RPBE": 0.69, "range": "0.19 eV, 32% of their mean size (0.15 eV without RPBE)", "signs": "agree"}, "in_rev-vdW-DF2": {"bonded": "C to 3 Ru (×2); N to 1 Ru; C to 1 Ru", "bonded_on_the_clean_face": "C to 3 Ru; N to 1 Ru; C to 2 Ru; C to 1 Ru", "bonds_to_the_slab_Å": {"C1–Ru(s)": [1.98, 2.05, 2.07], "N2–Ru(s)": [2.19], "C3–Ru(s)": [2.09, 2.3, 2.52], "C4–Ru(s)": [2.21]}, "own_bonds_Å": {"C1–N2": 1.34, "N2–C3": 1.4, "C3–C4": 1.44, "C4–H5": 1.09, "C4–H6": 1.1}, "bader_charge_e": -0.76, "bader_charges_e": {"C1": 0.09, "N2": -0.99, "C3": 0.12, "C4": -0.15, "H5": 0.08, "H6": 0.09}, "work_function_eV": {"the_layer_alone": 6.03, "with_it": 5.99}, "wavenumbers_cm-1": "211 226 293 357 403 453 469 553 573 659 860 914 1033 1151 1193 1390 2989 3075", "to_the_nearest_spectators_Å": ["H5–N(l) 2.55", "N2–N(l) 2.93", "C1–C(l) 3.14"], "structure_Å": "C1 0.00 0.00 1.26; N2 0.24 1.08 2.01; C3 1.28 1.95 1.63; C4 1.29 3.31 2.12; H5 2.25 3.72 2.44; H6 0.43 3.62 2.73; Ru(s) 1.21 -0.86 -0.05; Ru(s) -0.21 1.56 -0.08; Ru(s) -1.53 -0.81 0.15; Ru(s) 2.53 1.51 0.02; Ru(s) 1.17 3.86 -0.01; N(l) 4.35 5.11 1.99; N(l) -2.10 2.83 2.19; C(l) -2.76 -1.48 1.51"}, "run_times": ["a search for a fragment's layers with the learned potential PET-MAD (92 atoms): 2,597 s on 16 vCPUs (AMD EPYC).", "anneals by molecular dynamics, and relaxations with a learned potential, and not DFT (72 atoms): 76 s on one shared H100.", "relaxations with a learned potential, and not DFT, 2 runs (72 to 78 atoms): 1 to 2 s each on one shared H100.", "rev-vdW-DF2 relaxation of a slab in our DFT code, 10 runs (72 to 78 atoms): 41 to 236 s each on 16 vCPUs (AMD EPYC, Intel Xeon).", "rev-vdW-DF2 single point on a slab in our DFT code, with a search for lower electronic states, 3 runs (72 to 78 atoms): 35 to 297 s each on 16 vCPUs (AMD EPYC, Intel Xeon).", "a search for a fragment's poses with the learned potential PET-MAD (70 atoms): 376 s on 16 vCPUs (AMD EPYC).", "a search for a fragment's poses among spectators with the learned potential PET-MAD (78 atoms): 387 s on 16 vCPUs (AMD EPYC).", "r²SCAN+rVV10 single point on a slab in our DFT code, with a search for lower electronic states, 2 runs (72 to 78 atoms): 113 to 167 s each on 16 vCPUs (AMD EPYC).", "optB88-vdW single point on a slab in our DFT code, with a search for lower electronic states, 2 runs (72 to 78 atoms): 60 to 80 s each on 16 vCPUs (AMD EPYC, Intel Xeon).", "RPBE single point on a slab in our DFT code, with a search for lower electronic states, 2 runs (72 to 78 atoms): 32 to 104 s each on 16 vCPUs (AMD EPYC, Intel Xeon).", "rev-vdW-DF2 force constants of an adsorbate by finite differences in our DFT code (78 atoms): 547 s on 16 vCPUs (AMD EPYC)."]}